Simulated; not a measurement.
{"formula": "Pt5Cu2Sn", "space_group": "Pbam", "property": "relaxed structure and formation energy", "method": {"name": "r²SCAN", "program": "our DFT code", "known_error": "On alloys and other crystals with few anions or none in our tests, it missed measured formation enthalpies by 0.05 eV per atom and volumes by 1.5% on average. Its competing phases and elements may have used any of our builds. Put on one zero, their energies agreed within 0.13 meV per atom in nine of ten, but about one magnetic run in fifty ended in another state."}, "notes": ["A learned potential took the relaxation's first steps, and DFT finished it. No distortion of lower symmetry was looked for, except any that an order of spins or orbitals brings, so the crystal may be unstable against one.", "The values with spin–orbit coupling rest on a further run, with no atom moved. All the others leave it out. In our tests on six compounds, our DFT code and VASP differed by 0.01 eV per atom on average in the coupling's effect on the formation energy.", "The hull is built from a list of measured and predicted phases of these elements, in the same method. Most of those were relaxed by a learned potential and then loosely by DFT, which in a few left the potential's cell as it was.", "In our tests the cohesive energies of 22 transition metals missed by 0.4 eV per atom on average, and a compound carries its elements' errors in proportion.", "The states at the Fermi level are averaged over about 0.1 eV.", "A label such as Pt1 counts that element's sites, in the structure's order.", "The formation energy is relative to fcc Pt, fcc Cu and grey Sn.", "Our list of phases has no other structure of this formula, so none was compared.", "r²SCAN puts grey tin, the reference for Sn, about 0.1 eV per atom too far below white tin, the metal (against the real difference in Mehl et al., arXiv:2010.07168). So a metal's formation energy can be about 0.1 eV too high for each Sn atom, as our fit to measured intermetallics also finds, with a wide scatter. That changes its energy above the hull only where elemental Sn is a competing phase."], "structure": {"cell": {"a": 5.52, "b": 10.916, "c": 3.981}, "sites": [["Pt", "2a", 0, 0, 0], ["Pt", "4g", 0.0239, 0.2543, 0], ["Pt", "4h", 0.2374, 0.6195, 0.5], ["Cu", "4h", 0.2206, 0.8653, 0.5], ["Sn", "2c", 0, 0.5, 0]], "relaxed_in": "r²SCAN", "before_relaxation": {"source": "a calculated one from the Alexandria database", "space_group": "Pbam", "cell": {"a": 5.595, "b": 10.966, "c": 4.029}, "sites": [["Pt", "2a", 0, 0, 0], ["Pt", "4g", 0.0268, 0.254, 0], ["Pt", "4h", 0.2365, 0.6196, 0.5], ["Cu", "4h", 0.2183, 0.8656, 0.5], ["Sn", "2c", 0, 0.5, 0]]}}, "values": {"formation_energy_eV_per_atom": -0.258, "energy_above_hull_meV_per_atom": 30, "cohesive_energy_eV_per_atom": 5.19, "band_gap_eV": 0.0, "states_at_fermi_level_per_eV_per_atom": 0.62, "unenhanced_sommerfeld_coefficient_mJ_per_K2_per_mol_of_atoms": 1.46, "density_g_per_cm3": 16.91, "volume_Å3_per_atom": 14.99, "magnetic_order": "none", "formation_energy_with_spin_orbit_eV_per_atom": -0.233, "band_gap_with_spin_orbit_eV": 0.0, "states_at_fermi_level_with_spin_orbit_per_eV_per_atom": 0.58, "dimensions_of_bonding": 3, "is_polar": false, "nearest_neighbours_Å": {"Pt–Cu": 2.67, "Pt–Sn": 2.69}, "neighbours": {"Pt1": "4 Cu at 2.76 Å, 2 Sn at 2.76 Å and 6 Pt (2 at 2.78 and 4 at 2.79 Å) [cuboctahedron]", "Pt2": "1 Sn at 2.69 Å, 4 Cu (2 at 2.72 and 2 at 2.74 Å) and 7 Pt at 2.76 to 2.82 Å [cuboctahedron]", "Pt3": "4 Cu at 2.67 to 2.86 Å, 2 Sn at 2.72 Å and 6 Pt (2 at 2.79, 2 at 2.80 and 2 at 2.82 Å) [cuboctahedron]", "Cu": "10 Pt at 2.67 to 2.86 Å and 2 Sn at 2.92 Å [cuboctahedron]", "Sn": "8 Pt (2 at 2.69, 4 at 2.72 and 2 at 2.76 Å) and 4 Cu at 2.92 Å [cuboctahedron]"}, "shortest_distances_of_other_pairs_Å": {"Cu–Cu": 3.74, "Sn–Sn": 3.98}, "lowest_mixture_of_other_formulas": [{"formula": "PtCu", "space_group": "R-3m", "share_of_atoms": 0.5, "formation_energy_eV_per_atom": -0.184, "structure_is_from": "the Materials Project"}, {"formula": "Pt3Sn", "space_group": "Pm-3m", "share_of_atoms": 0.5, "formation_energy_eV_per_atom": -0.393, "structure_is_from": "the Materials Project"}], "energy_above_that_mixture_meV_per_atom": 30}, "notes_on_the_results": {"notes": ["The relaxed crystal is itself among the listed phases, one from Alexandria.", "No lower state came from starting with parallel spins."]}, "run_times": {"relaxation_and_ground_state": ["The learned potential PET-MAD, first guess at the structure, which DFT may not use (16 atoms): 20 s on 4 vCPUs (Intel Xeon).", "Our DFT code, r²SCAN single point, 2 runs (16 atoms): 20 s (40 k-points, spin-polarised) and 27 s (140 k-points, light settings) on 4 vCPUs (Intel Xeon).", "Our DFT code, r²SCAN single point, 3 runs (16 atoms): from 10 s to 14 s (both of those: 140 k-points, spin-polarised, light settings) on 16 vCPUs, summing to 35 s.", "Our DFT code, r²SCAN relaxation, 2 runs (16 atoms): 17 s (180 k-points, 6 steps) and 22 s (378 k-points, 4 steps) on 16 vCPUs.", "Our DFT code, r²SCAN single point with band energies (16 atoms, 180 k-points, bands at 183 k-points): 46 s on 16 vCPUs (Intel Xeon).", "Our DFT code, r²SCAN single point with density of states (16 atoms, 108 k-points, 864-point k-mesh for the density of states): 36 s on 16 vCPUs (Intel Xeon).", "Our DFT code, r²SCAN+SOC single point with density of states (16 atoms, 108 k-points, 864-point k-mesh for the density of states): 1.9 min on 16 vCPUs (Intel Xeon).", "Together these used 76 vCPU-minutes."]}}